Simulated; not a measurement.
{"formula": "Nb3Mo2Pd", "space_group": "P4/mmm", "property": "plasma frequency and Fermi velocity", "method": {"name": "r²SCAN", "program": "The DFT code and BoltzTraP2 26.3.1", "known_error": "In our tests on 28 metals, its plasma frequencies missed the measured ones by 13% in the median and were mostly too high, most of all in the magnets Fe and FeSn, at 1.7 and 2.6 times the measured."}, "notes": ["BoltzTraP2 interpolated the bands from 3318 irreducible k-points. The sums over the Fermi surface are at 300 K, without spin–orbit coupling. The plasma frequency is Drude's, unscreened. All electrons are taken to have one mean free path λ, which isn't calculated. Correlations that make electrons heavier are left out."], "values": {"plasma_frequency_eV": 4.35, "rms_fermi_velocity_1e5_m_per_s": 3.6, "resistivity_times_mean_free_path_1e-16_ohm_m2": 11.6, "lowest_plasma_frequency_eV": 4.2, "highest_plasma_frequency_eV": 4.63, "resistivity_times_mean_free_path_along_best_axis_1e-16_ohm_m2": 11.0, "resistivity_times_mean_free_path_along_worst_axis_1e-16_ohm_m2": 11.9}, "structure": {"cell": {"a": 3.249, "c": 9.507}, "sites": [["Nb", "1a", 0, 0, 0], ["Nb", "2g", 0, 0, 0.3259], ["Mo", "2h", 0.5, 0.5, 0.1713], ["Pd", "1d", 0.5, 0.5, 0.5]], "relaxed_in": "r²SCAN", "starting_structure": "a calculated one from the Alexandria database"}, "ground_state": {"method": "r²SCAN", "program": "dft", "energy_above_hull_meV_per_atom": 66, "magnetic_order": "none"}, "notes_on_the_results": {"notes": ["The plasma frequency is 4.20 eV in the ab plane and 4.63 along c, with a root mean square of 4.35. On their own k-mesh, these sums have 0.93 states per eV and atom at the Fermi level.", "The resistivity times λ is 11.9 × 10⁻¹⁶ Ω m² in the ab plane and 11.0 along c, with a harmonic mean of 11.6."]}, "run_times": {"this_property": ["r²SCAN single point with band energies, 6 runs (6 atoms, 432 k-points): from 11 s (bands at 84 k-points) to 28 s (bands at 320 k-points) on 4 vCPUs (AMD EPYC), summing to 2.1 min.", "r²SCAN single point with band energies, 4 runs (6 atoms, 432 k-points): from 10 s (bands at 480 k-points) to 16 s (bands at 1,659 k-points) on 16 vCPUs (AMD EPYC), summing to 51 s.", "BoltzTraP2, band interpolation and Boltzmann transport, 4 runs (6 atoms, 9 bands): from 8 s (84 irreducible k-points) to 14 s (1,245 irreducible k-points) on 4 vCPUs (AMD EPYC), summing to 40 s.", "BoltzTraP2, band interpolation and Boltzmann transport (6 atoms, 9 bands, 3,318 irreducible k-points): 57 s on 32 vCPUs (Intel Xeon).", "Together these used 55 vCPU-minutes."]}}